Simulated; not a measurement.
{"formula": "Sr7CaPt2O12", "space_group": "R32", "property": "band gap", "method": {"name": "HSE06, without phonons or spin–orbit coupling, but for the values that name the coupling", "program": "dft", "known_error": "We have no test on such crystals, and in our tests on nine compounds of Pd, Pt or Ir without moments, none an oxide, fluoride or chloride, HSE06 missed the measured gap by 0.3 eV on average, either way."}, "notes": ["If this gap lies between the filled and the empty d levels of Pt, excitations within that shell can absorb light far below it.", "The change that spin–orbit coupling makes to the gap is from HSE06 made self-consistent with it.", "Coordinates of k are in the reciprocal axes of the conventional cell."], "structure": {"cell": {"a": 9.743, "c": 11.711}, "sites": [["Sr", "3a", 0, 0, 0], ["Sr", "9d", 0.3672, 0, 0], ["Sr", "9e", 0.635, 0, 0.5], ["Ca", "3b", 0, 0, 0.5], ["Pt", "6c", 0, 0, 0.2536], ["O", "18f", 0.0256, 0.1838, 0.1513], ["O", "18f", 0.0254, 0.8441, 0.6425]], "relaxed_in": "r²SCAN", "starting_structure": "a guess, made by putting other elements into another crystal's structure, and relaxing or resizing it with learned potentials"}, "values": {"band_gap_eV": 4.04, "gap_type": "direct", "valence_top_at": "Γ", "conduction_bottom_at": "Γ", "least_direct_gap_eV": 4.04, "band_gap_with_spin_orbit_eV": 4.03, "least_direct_gap_with_spin_orbit_eV": 4.03}, "ground_state": {"method": "r²SCAN", "program": "dft", "energy_above_hull_meV_per_atom": 2, "band_gap_eV": 2.74, "band_gap_with_spin_orbit_eV": 2.71, "magnetic_order": "none"}, "notes_on_the_results": {"notes": ["The conduction bands are as low at a point near k = (0.33, 0, 0.53), to within 0.01 eV."]}, "run_times": {"this_property": ["HSE06 single point with band energies, 2 runs (22 atoms): 47 s (3×3×3 k-mesh, bands at 1 k-point) and 50 s (32 k-points, bands at 2 k-points) on 16 vCPUs (AMD EPYC).", "HSE06+SOC single point with band energies (22 atoms, 3×3×3 k-mesh, bands at 1 k-point): 5.6 min on 16 vCPUs (AMD EPYC).", "Together these used 1.9 vCPU-hours."]}}